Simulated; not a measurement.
{"formula": "Ca2Pd6Sb", "space_group": "C2/m", "property": "relaxed structure and formation energy", "method": {"name": "r²SCAN", "program": "dft", "known_error": "On alloys and other crystals with few anions or none in our tests, it missed measured formation enthalpies by 0.05 eV per atom and volumes by 1.5% on average. Its competing phases and elements may have used any of our builds. Put on one zero, their energies agreed within 0.13 meV per atom in nine of ten, but about one magnetic run in fifty ended in another state."}, "notes": ["A learned potential took the relaxation's first steps, and DFT finished it. No distortion of lower symmetry was looked for, except any that an order of spins or orbitals brings, so the crystal may be unstable against one.", "The values with spin–orbit coupling rest on a further run, with no atom moved. All the others leave it out.", "The hull is built from a list of measured and predicted phases of these elements, in the same method. Most of those were relaxed by a learned potential and then loosely by DFT, which in a few left the potential's cell as it was.", "In our tests the cohesive energies of 22 transition metals missed by 0.4 eV per atom on average, and a compound carries its elements' errors in proportion.", "The states at the Fermi level are averaged over about 0.1 eV.", "A label such as Pd1 counts that element's sites, in the structure's order.", "The formation energy is relative to fcc Ca, fcc Pd (ferromagnetic in r²SCAN, unlike the real metal; the moments lower that metal by about 10 meV per Pd atom) and rhombohedral Sb.", "Our list of phases has no other structure of this formula, so none was compared."], "structure": {"cell": {"a": 9.91, "b": 5.695, "c": 6.275, "beta": 104.43}, "sites": [["Ca", "4i", 0.3586, 0, 0.1642], ["Pd", "4i", 0.1202, 0, 0.6817], ["Pd", "8j", 0.1391, 0.2614, 0.3203], ["Sb", "2a", 0, 0, 0]], "relaxed_in": "r²SCAN", "before_relaxation": {"source": "a calculated one from the Alexandria database", "space_group": "C2/m", "cell": {"a": 9.998, "b": 5.77, "c": 6.296, "beta": 104.54}, "sites": [["Ca", "4i", 0.358, 0, 0.1652], ["Pd", "4i", 0.1212, 0, 0.6834], ["Pd", "8j", 0.1378, 0.2621, 0.3202], ["Sb", "2a", 0, 0, 0]]}}, "values": {"formation_energy_eV_per_atom": -0.638, "energy_above_hull_meV_per_atom": 31, "cohesive_energy_eV_per_atom": 4.12, "band_gap_eV": 0.0, "states_at_fermi_level_per_eV_per_atom": 0.45, "unenhanced_sommerfeld_coefficient_mJ_per_K2_per_mol_of_atoms": 1.07, "density_g_per_cm3": 8.14, "volume_Å3_per_atom": 19.06, "magnetic_order": "none", "formation_energy_with_spin_orbit_eV_per_atom": -0.632, "band_gap_with_spin_orbit_eV": 0.0, "states_at_fermi_level_with_spin_orbit_per_eV_per_atom": 0.45, "dimensions_of_bonding": 3, "is_polar": false, "nearest_neighbours_Å": {"Pd–Sb": 2.57, "Ca–Pd": 3.0}, "neighbours": {"Ca": "11 Pd at 3.00 to 3.50 Å and 3 Sb at 3.44 Å", "Pd1": "1 Sb at 2.57 Å, 7 Pd at 2.75 to 2.97 Å and 3 Ca (2 at 3.00 and 1 at 3.34 Å)", "Pd2": "1 Sb at 2.60 Å, 6 Pd at 2.72 to 2.98 Å and 4 Ca at 3.00 to 3.50 Å", "Sb": "6 Pd (2 at 2.57 and 4 at 2.60 Å) and 6 Ca at 3.44 Å [distorted icosahedron]"}, "shortest_distances_of_other_pairs_Å": {"Ca–Ca": 3.84}, "lowest_mixture_of_other_formulas": [{"formula": "Ca2Pd9Sb3", "space_group": "Cmcm", "share_of_atoms": 0.518, "formation_energy_eV_per_atom": -0.666, "structure_is_by_analogy": true}, {"formula": "CaPd2", "space_group": "Fd-3m", "share_of_atoms": 0.333, "formation_energy_eV_per_atom": -0.716, "structure_is_from": "the Materials Project"}, {"formula": "CaPd3", "space_group": "R-3m", "share_of_atoms": 0.148, "formation_energy_eV_per_atom": -0.571, "structure_is_by_analogy": true}], "energy_above_that_mixture_meV_per_atom": 31}, "notes_on_the_results": {"notes": ["The relaxed crystal is itself among the listed phases, one from Alexandria.", "No lower state came from starting with parallel spins."]}, "run_times": {"relaxation_and_ground_state": ["The learned potential PET-MAD, first guess at the structure, which DFT may not use (9 atoms): 13 s on 4 vCPUs (AMD EPYC).", "r²SCAN single point, 4 runs (9 atoms): from 10 s (180 k-points, light settings) to 17 s (180 k-points, spin-polarised, light settings) on 4 vCPUs (AMD EPYC), summing to 56 s.", "r²SCAN single point (9 atoms, 540 k-points): 10 s on 16 vCPUs (AMD EPYC).", "r²SCAN relaxation (9 atoms, 245 k-points, 5 steps): 12 s on 16 vCPUs (AMD EPYC).", "r²SCAN single point with band energies (9 atoms, 288 k-points, bands at 375 k-points): 22 s on 16 vCPUs (AMD EPYC).", "r²SCAN single point with density of states (9 atoms, 100 k-points, 800-point k-mesh for the density of states): 11 s on 16 vCPUs (AMD EPYC).", "r²SCAN+SOC single point with density of states (9 atoms, 100 k-points, 800-point k-mesh for the density of states): 40 s on 16 vCPUs (AMD EPYC).", "Together these used 30 vCPU-minutes."]}}